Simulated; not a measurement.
{"formula": "Zr2Ni", "space_group": "I4/mcm", "property": "the elastic constants, and the bulk, shear and Young's moduli", "method": {"name": "small strains, starting from the crystal as relaxed in LDA", "program": "our DFT code", "run_in": "LDA", "as_run": ["Our DFT code strained the relaxed crystal, in LDA."], "in_general": "The cell is strained slightly along each independent direction, its atoms are relaxed, and the elastic constants are read from the stresses, in the ground state's own method and magnetic order. The moduli are Hill's means for a dense polycrystal at 0 K. They say how a perfect crystal gives at first, and nothing of when it yields or breaks. Our DFT code, VASP or ABINIT gives the forces and stresses, and our own scripts fit the constants to them. Outside our DFT code they also relax the atoms, and they correct VASP's stress for its cutoff."}, "notes": ["Our DFT code strained the relaxed crystal, in LDA."], "structure": {"cell": {"a": 6.368, "c": 5.076}, "sites": [["Zr", "8h", 0.1627, 0.6627, 0], ["Ni", "4a", 0, 0, 0.25]], "relaxed_in": "LDA", "starting_structure": "a measured one from the Crystallography Open Database"}, "values": {"bulk_modulus_in_GPa": 139, "shear_modulus_in_GPa": 26, "Young's_modulus_in_GPa": 74}, "notes_on_the_results": {"notes": ["Elastic constants in GPa (atoms relaxed under strains of about 2%, x along a and y in the plane of a and b): C₁₁ = 190, C₁₂ = 140, C₁₃ = 103, C₃₃ = 187, C₄₄ = 30.6, C₆₆ = 11.3.", "A polycrystal, by Hill's mean: bulk modulus 139 GPa, shear modulus 26.3 GPa, Young's modulus 74.3 GPa, Poisson's ratio 0.41."]}, "run_times": {"this_calculation": ["Our DFT code, LDA relaxation in a fixed cell for the elastic constants, 4 runs (6 atoms, 14×14×14 k-mesh): from 19 s (4 steps) to 67 s (5 steps) on 16 vCPUs (AMD EPYC), summing to 2.7 min."]}}